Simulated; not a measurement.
{"material": "amorphous AlTaO₄ on monolayer MoS₂", "family": "amorphous insulators on monolayer channels", "design": {"channel": "MoS2", "host": "Ta", "guest": "Al", "share": 0.5, "nitrogen": 0}, "what": "one cell of amorphous AlTaO₄", "formula": "Al18Ta18O72", "method": "Quenched from the melt with the learned potential PET-MAD, which also gave the vibrations, and relaxed with its cell in r²SCAN (our DFT code). The gap with vibrations is from one snapshot, so its difference from the gap at rest is noisy. A gap is at Γ. It passes over one filled level for every 20 anions, and up to as many empty ones that are spread over fewer than ten atoms. The optical permittivity is from r²SCAN in VASP.", "check_against_measurements": {"summary": "This method failed its check, against 20 barriers for holes by photoemission on MoS₂ and WS₂ of one or more layers. A change of insulator was 1.31 eV off (root mean square), where 0.5 was allowed and predicting no change gives 1.28. The values were 1.0 eV off, and the worst, one each of TiO₂ and ZnO, 2.5 eV. Three changes of channel on silica were 0.95 eV off, against 0.57. Six conduction edges by internal photoemission were from 0.4 eV too low to 1.4 eV too high. These figures are from before hydrogen was tethered to the anions in the melt. The channel's gap, which the barrier for electrons subtracts, is unchecked, as are the density, the permittivity and the bonds.", "properties": {}}, "caveats": ["By our own rule, a cell is partly crystallised if its cations' strongest Bragg peak is over half a perfect crystal's. Glassy ones have 0.15 to 0.4 of it, and some lie between.", "The hybrid's gaps of these glasses can miss those of real films by about 2 eV either way. Silica's is 9.9 eV against a measured 8.9 (Afanas'ev and Stesmans, 2000)."], "quench_ps": 14.1, "partly_crystallised": false, "density_g_cm3": 5.357, "optical_permittivity_zz": 3.327, "gap_ev": {"r2scan": 4.18, "hse06": 5.302, "dielectric_dependent_pbe0": 6.562, "dielectric_dependent_pbe0_with_vibrations": 6.392}, "cations": {"Al": {"anions_around": 4.5, "median_bond_angstrom": 1.803}, "Ta": {"anions_around": 5.778, "median_bond_angstrom": 1.987}}, "largest_force_left_ev_angstrom": 0.031, "structure_from_learned_potential": {"lattice_angstrom": [[11.516, 0.0, 0.0], [0.0, 11.516, 0.0], [0.0, 0.0, 11.516]], "sites_fractional": [["O", 0.1607, 0.4104, 0.6512], ["Al", 0.3153, 0.1116, 0.3319], ["O", 0.9389, 0.7158, 0.9329], ["O", 0.9728, 0.2973, 0.7113], ["Ta", 0.4337, 0.4673, 0.8978], ["Al", 0.357, 0.6549, 0.7383], ["O", 0.0786, 0.8529, 0.2341], ["O", 0.969, 0.0907, 0.8413], ["Al", 0.9708, 0.494, 0.4074], ["O", 0.7767, 0.8771, 0.599], ["O", 0.0439, 0.6519, 0.1734], ["O", 0.1467, 0.6675, 0.9829], ["Ta", 0.2795, 0.003, 0.0593], ["O", 0.091, 0.0052, 0.05], ["O", 0.0475, 0.6254, 0.405], ["O", 0.143, 0.0054, 0.6577], ["Al", 0.1639, 0.7469, 0.1324], ["Al", 0.7578, 0.1591, 0.1316], ["O", 0.5821, 0.8288, 0.7716], ["O", 0.4227, 0.132, 0.7588], ["O", 0.8906, 0.0669, 0.1903], ["O", 0.0459, 0.0364, 0.3901], ["O", 0.6664, 0.6703, 0.4549], ["O", 0.3218, 0.5068, 0.7698], ["O", 0.5935, 0.2366, 0.137], ["Al", 0.2271, 0.3763, 0.7909], ["Ta", 0.721, 0.4985, 0.8631], ["O", 0.5241, 0.4832, 0.0429], ["O", 0.8661, 0.4675, 0.8015], ["O", 0.9215, 0.4858, 0.5527], ["O", 0.8129, 0.7747, 0.3284], ["O", 0.7632, 0.6504, 0.1285], ["O", 0.1873, 0.2168, 0.7901], ["Ta", 0.4023, 0.072, 0.6124], ["Ta", 0.832, 0.4505, 0.166], ["Ta", 0.0418, 0.0282, 0.2179], ["O", 0.7896, 0.9945, 0.382], ["O", 0.9881, 0.8331, 0.4533], ["O", 0.3533, 0.3252, 0.8735], ["O", 0.8607, 0.9272, 0.9286], ["Ta", 0.2374, 0.3391, 0.5146], ["O", 0.123, 0.434, 0.889], ["Al", 0.5706, 0.7406, 0.9031], ["O", 0.243, 0.2498, 0.3542], ["O", 0.3266, 0.458, 0.4513], ["O", 0.4579, 0.1227, 0.3067], ["O", 0.7031, 0.6575, 0.9054], ["O", 0.0454, 0.6137, 0.7411], ["Ta", 0.9913, 0.4696, 0.6939], ["Al", 0.5478, 0.8566, 0.1136], ["O", 0.773, 0.1616, 0.985], ["Ta", 0.8902, 0.9521, 0.4963], ["Ta", 0.8126, 0.7735, 0.0091], ["Al", 0.0885, 0.718, 0.8453], ["O", 0.4827, 0.7213, 0.0666], ["O", 0.5544, 0.4593, 0.4829], ["Ta", 0.5895, 0.5888, 0.571], ["Ta", 0.1161, 0.5118, 0.0299], ["O", 0.2621, 0.8427, 0.0666], ["Al", 0.1446, 0.0521, 0.5092], ["O", 0.5075, 0.6185, 0.2921], ["O", 0.3504, 0.9334, 0.6694], ["Ta", 0.6519, 0.9392, 0.6805], ["Ta", 0.4097, 0.5924, 0.144], ["O", 0.6703, 0.0328, 0.1811], ["O", 0.5795, 0.4164, 0.8342], ["O", 0.3523, 0.2373, 0.5698], ["Ta", 0.6899, 0.6547, 0.2841], ["Al", 0.4533, 0.484, 0.3714], ["O", 0.435, 0.4262, 0.2313], ["O", 0.2909, 0.0414, 0.4674], ["Al", 0.8154, 0.0683, 0.8843], ["O", 0.4533, 0.9787, 0.1089], ["O", 0.4663, 0.6388, 0.8521], ["O", 0.2765, 0.6576, 0.1991], ["Ta", 0.0472, 0.158, 0.7053], ["Al", 0.5307, 0.1027, 0.1804], ["O", 0.5559, 0.0217, 0.576], ["Al", 0.2236, 0.9087, 0.761], ["Al", 0.0117, 0.9649, 0.9237], ["Al", 0.319, 0.1627, 0.8688], ["O", 0.8081, 0.2958, 0.1839], ["O", 0.3171, 0.5215, 0.0167], ["O", 0.243, 0.7495, 0.768], ["O", 0.9352, 0.0707, 0.5995], ["Al", 0.7562, 0.9176, 0.2494], ["O", 0.6702, 0.476, 0.2338], ["O", 0.0976, 0.394, 0.4273], ["Ta", 0.9762, 0.7285, 0.3081], ["O", 0.1235, 0.1985, 0.5533], ["O", 0.9677, 0.4052, 0.275], ["O", 0.684, 0.5599, 0.6944], ["O", 0.7492, 0.4422, 0.0119], ["Al", 0.5671, 0.3841, 0.1565], ["O", 0.7185, 0.0503, 0.7689], ["O", 0.6452, 0.8462, 0.9939], ["O", 0.6291, 0.8155, 0.2376], ["O", 0.2322, 0.042, 0.2208], ["O", 0.0715, 0.1958, 0.1958], ["O", 0.849, 0.5665, 0.3134], ["O", 0.3349, 0.1555, 0.0216], ["Ta", 0.1168, 0.3279, 0.2686], ["O", 0.0853, 0.8704, 0.8355], ["O", 0.4492, 0.6569, 0.6152], ["O", 0.8561, 0.8555, 0.1409], ["O", 0.9631, 0.4736, 0.0578], ["O", 0.2663, 0.0053, 0.8832], ["O", 0.1808, 0.4217, 0.1562]]}, "structure_after_r2scan": {"lattice_angstrom": [[11.518, 0.069, 0.067], [0.069, 11.484, -0.077], [0.067, -0.077, 11.47]], "sites_fractional": [["O", 0.1594, 0.4095, 0.6529], ["Al", 0.3145, 0.1116, 0.329], ["O", 0.9407, 0.7155, 0.9337], ["O", 0.9704, 0.2988, 0.7113], ["Ta", 0.4336, 0.4648, 0.8975], ["Al", 0.3584, 0.6524, 0.7386], ["O", 0.0785, 0.8526, 0.2303], ["O", 0.9675, 0.0902, 0.8409], ["Al", 0.9701, 0.495, 0.4091], ["O", 0.7792, 0.8768, 0.6005], ["O", 0.0488, 0.6506, 0.169], ["O", 0.1503, 0.6708, 0.9808], ["Ta", 0.2791, 0.0032, 0.0553], ["O", 0.0919, 0.0044, 0.0482], ["O", 0.0472, 0.6254, 0.401], ["O", 0.1403, 0.0034, 0.6547], ["Al", 0.167, 0.7505, 0.1301], ["Al", 0.7575, 0.1609, 0.1333], ["O", 0.5833, 0.8233, 0.7723], ["O", 0.4218, 0.1284, 0.7542], ["O", 0.8909, 0.0703, 0.1906], ["O", 0.0449, 0.0381, 0.3888], ["O", 0.6694, 0.6689, 0.4579], ["O", 0.3223, 0.505, 0.7693], ["O", 0.593, 0.2379, 0.1359], ["Al", 0.2256, 0.3775, 0.7927], ["Ta", 0.7197, 0.4932, 0.8663], ["O", 0.5255, 0.4853, 0.0417], ["O", 0.868, 0.4706, 0.8067], ["O", 0.9195, 0.4879, 0.5545], ["O", 0.8113, 0.7774, 0.3306], ["O", 0.7643, 0.6515, 0.1296], ["O", 0.1852, 0.2173, 0.7909], ["Ta", 0.4028, 0.0679, 0.6065], ["Ta", 0.8318, 0.4498, 0.1688], ["Ta", 0.0411, 0.0298, 0.2176], ["O", 0.7888, 0.9986, 0.3839], ["O", 0.9896, 0.8354, 0.4493], ["O", 0.3511, 0.3238, 0.8728], ["O", 0.8599, 0.928, 0.9302], ["Ta", 0.2384, 0.3384, 0.5138], ["O", 0.1215, 0.4391, 0.891], ["Al", 0.5711, 0.7371, 0.9044], ["O", 0.2426, 0.2503, 0.353], ["O", 0.328, 0.4574, 0.4532], ["O", 0.4572, 0.1242, 0.3055], ["O", 0.7037, 0.6532, 0.9071], ["O", 0.0458, 0.6158, 0.7386], ["Ta", 0.9914, 0.4713, 0.6944], ["Al", 0.5472, 0.8563, 0.1144], ["O", 0.7755, 0.1651, 0.9866], ["Ta", 0.8888, 0.9536, 0.4966], ["Ta", 0.8127, 0.7731, 0.0107], ["Al", 0.0914, 0.7182, 0.844], ["O", 0.4861, 0.72, 0.0673], ["O", 0.5576, 0.4565, 0.4807], ["Ta", 0.5923, 0.5844, 0.5724], ["Ta", 0.1144, 0.5173, 0.0351], ["O", 0.2683, 0.8426, 0.0627], ["Al", 0.1443, 0.0506, 0.5071], ["O", 0.5049, 0.6228, 0.2977], ["O", 0.3483, 0.9311, 0.6634], ["Ta", 0.6511, 0.9362, 0.6828], ["Ta", 0.4107, 0.5932, 0.1465], ["O", 0.6712, 0.0347, 0.1818], ["O", 0.5794, 0.4087, 0.8362], ["O", 0.3524, 0.2352, 0.5678], ["Ta", 0.6874, 0.6579, 0.2872], ["Al", 0.4546, 0.4862, 0.3733], ["O", 0.4374, 0.4297, 0.2313], ["O", 0.2904, 0.0393, 0.4629], ["Al", 0.8135, 0.0687, 0.8845], ["O", 0.4545, 0.98, 0.1075], ["O", 0.4661, 0.6358, 0.8525], ["O", 0.2776, 0.6631, 0.201], ["Ta", 0.0462, 0.1591, 0.7053], ["Al", 0.5306, 0.1045, 0.1778], ["O", 0.5573, 0.0151, 0.5736], ["Al", 0.2218, 0.9074, 0.7567], ["Al", 0.0099, 0.9654, 0.9232], ["Al", 0.318, 0.1617, 0.8657], ["O", 0.8038, 0.2966, 0.1912], ["O", 0.3179, 0.5219, 0.0197], ["O", 0.2436, 0.7486, 0.7662], ["O", 0.9323, 0.0733, 0.5994], ["Al", 0.7547, 0.919, 0.2519], ["O", 0.6687, 0.4813, 0.236], ["O", 0.0985, 0.3958, 0.4282], ["Ta", 0.9751, 0.7289, 0.3066], ["O", 0.1236, 0.1979, 0.5533], ["O", 0.9654, 0.4034, 0.2789], ["O", 0.6825, 0.5498, 0.6968], ["O", 0.7479, 0.4388, 0.0163], ["Al", 0.5706, 0.387, 0.1541], ["O", 0.7135, 0.0489, 0.7728], ["O", 0.646, 0.8449, 0.9945], ["O", 0.627, 0.8179, 0.24], ["O", 0.2314, 0.0419, 0.2186], ["O", 0.0719, 0.1963, 0.1937], ["O", 0.85, 0.5699, 0.3131], ["O", 0.338, 0.1536, 0.0186], ["Ta", 0.1159, 0.3289, 0.2677], ["O", 0.0835, 0.8704, 0.8326], ["O", 0.4504, 0.6526, 0.6142], ["O", 0.8566, 0.8566, 0.1429], ["O", 0.9628, 0.4713, 0.0616], ["O", 0.2651, 0.0048, 0.879], ["O", 0.1809, 0.4231, 0.1569]]}, "run_times": ["r²SCAN and HSE06 on the channel in our DFT code, 2 runs (3 to 12 atoms): 8 to 30 s each on 16 vCPUs (AMD EPYC, Intel Xeon).", "melt, quench and vibrations of the glass with PET-MAD, 6 runs (108 atoms): 1,697 to 1,790 s each on 4 vCPUs (AMD EPYC).", "r²SCAN relaxation of the glass in our DFT code, 6 runs (108 atoms): 125 to 575 s each on 16 vCPUs (AMD EPYC).", "levels of the glass in our DFT code, once with HSE06 and twice with dielectric-dependent PBE0, 6 runs (108 atoms): 189 to 618 s each on 16 vCPUs (AMD EPYC, Intel Xeon).", "melt and quench of the film with PET-MAD, 16 runs (132 atoms): 754 to 1,590 s each on 4 vCPUs (Intel Xeon).", "relaxation of the sheet on the film with PET-MAD and D3, 16 runs (168 atoms): 228 to 507 s each on 4 vCPUs (AMD EPYC, Intel Xeon).", "r²SCAN+rVV10 relaxation of the stack in our DFT code, 16 runs (168 atoms): 55 to 116 s each on 16 vCPUs (AMD EPYC, Intel Xeon)."]}